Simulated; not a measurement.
{"formula": "Cs4RbF5", "space_group": "I4/m", "property": "refractive index and optical absorption", "method": {"name": "r²SCAN by independent particles, moved to HSE06's gap, without excitons, local fields, phonons or spin–orbit coupling", "program": "dft", "known_error": "In our tests on 54 crystals with direct gaps over 1.2 eV, it missed the refractive index measured below the gap by 3% on average, while Abbe numbers were about a quarter too high, and absorption near the edge was often only half the measured."}, "notes": ["The onsets rest on HSE06's gap, which is too narrow in such halides, and leave out excitons, which lower a real edge and so take back part of that error. In our tests on five, that gap lay from 1.5 eV under the measured edge of absorption to 0.3 above it.", "The remaining notes are on the crystal's structure and ground state.", "The gap of a halide in r²SCAN is typically 25 to 35% too narrow, by our tests."], "structure": {"cell": {"a": 9.39, "c": 5.946}, "sites": [["Cs", "8h", 0.2011, 0.4017, 0], ["Rb", "2a", 0, 0, 0], ["F", "2b", 0, 0, 0.5], ["F", "8h", 0.0958, 0.7124, 0]], "relaxed_in": "r²SCAN", "starting_structure": "a calculated one from the Alexandria database"}, "values": {"refractive_index_at_long_wavelengths": 1.51, "electronic_permittivity": 2.27, "refractive_index_at_589_nm": 1.52, "birefringence_at_long_wavelengths": 0.0, "birefringence_at_589_nm": 0.0, "abbe_number": 78, "onset_of_direct_absorption_at_1_per_μm_eV": 7.64, "onset_above_band_gap_eV": 0.38, "onset_of_direct_absorption_at_10_per_μm_eV": 8.38, "direct_absorption_at_589_nm_per_μm": 0, "efficiency_of_an_ideal_solar_cell_0.5_μm_thick_by_direct_absorption_percent": 0.0}, "ground_state": {"method": "r²SCAN", "program": "dft", "energy_above_hull_meV_per_atom": 5, "magnetic_order": "none"}, "notes_on_the_results": {"notes": ["Every transition is moved up by 1.15 eV, which makes the least direct gap 7.39 eV, as in HSE06. The band gap in HSE06 is 7.26 eV, and without phonons nothing is absorbed between the two.", "The transition across r²SCAN's least direct gap, at Γ, is forbidden or nearly so: its Kane energy 2|p|²/m is under 0.01 eV. The first transition at that point whose mean Kane energy is 1 eV or more lies 0.18 eV higher.", "The polarisations' onsets lie close together: their spread, from where one reaches 1 per μm to where all do, is 0.04 eV.", "Up to 14 eV, the mean ε₂, smoothed by 0.1 eV, has a peak of 1.7 at 11.7 eV."]}, "run_times": {"this_property": ["HSE06 single point with band energies (10 atoms, 24 k-points, bands at 1 k-point): 9 s on 16 vCPUs (Intel Xeon).", "r²SCAN single point with independent-particle optics (10 atoms, 81 k-points, 92 bands, k·p interpolation between the k-points): 34 s on 4 vCPUs (AMD EPYC).", "r²SCAN single point with independent-particle optics (10 atoms, 81 k-points, 1 k-point for the optics, 31 empty bands): 17 s on 4 vCPUs (Intel Xeon).", "Together these used 5.8 vCPU-minutes."]}}